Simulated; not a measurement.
{"title": "First ligand exchange, on amorphous Al₂O₃ with 7.2 OH per nm²: AlMe₃ monomer binds at O–H and loses Me as CH₄", "sort": "first ligand exchange", "process": "Steps of this sort occur in a precursor's half-cycle of atomic layer deposition. These molecules and this surface are one of many combinations that were calculated for comparison, and need not be a working process.", "equation": "O–H* + AlMe₃ → O–AlMe₂* + CH₄", "notation": "A star marks what is bound to the surface. Me is methyl. AlMe₃ arrives as a monomer. Such compounds can form dimers or chains, and the energies leave out what it takes to part those.", "surface": "amorphous Al₂O₃ with 7.2 OH per nm²", "molecules": ["AlMe₃, trimethylaluminium (TMA)", "CH₄, methane"], "series": [{"series": "on several surfaces: AlMe₃ monomer binds at X–H and loses Me as CH₄", "what_changes": "the surface", "here": "amorphous Al₂O₃ with 7.2 OH per nm²"}, {"series": "on amorphous Al₂O₃ with 7.2 OH per nm²: MMe₃ binds at O–H and loses Me as CH₄", "what_changes": "the central atom M", "here": "Al (monomer)"}], "method": {"slab": "The slab was cut from a glass that the learned potential PET-MAD-S 1.6 quenched from the melt, and that r²SCAN+rVV10 relaxed to zero stress. Its lower part is held, and carries three split water molecules. That potential placed the water, and annealed the slab, and r²SCAN+rVV10 then chose among several forms. This is one patch of 1.1 nm² of one glass, whose sites differ from each other and from other patches'. For this record DFT relaxed all but the 52 held atoms of the slab's 111 (Al₃₆H₁₄O₆₁), in a periodic cell of 10.36 by 10.70 Å at 90° (1.11 nm²) that is 27.5 Å high.", "dft": "Plane-wave PAW DFT in our DFT code, with a cutoff of 540 eV (around which the plane waves fade out), the Γ point alone, Gaussian smearing of 0.01 eV and a dipole correction. Each gas is one molecule in a box, at the same cutoff. Structures were converged on r²SCAN+rVV10's own forces, to 0.03 eV/Å unless a doubt says otherwise, by our optimiser, in which a learned potential only chooses the next point. Each energy is then a single point with a search for lower electronic states, magnetic ones included. The values in HSE06-D3(BJ), rev-vdW-DF2, RPBE and ωB97M-V are such single points on r²SCAN+rVV10's structures, and not those methods' own minima or saddles. RPBE has no dispersion term, so can put a state that dispersion binds, as it does a large adsorbed molecule, far too high.", "search": "Paths were searched with the potential PET-MAD (PET-MAD-S 1.6, learned from r²SCAN without spin), with D3(BJ) added. From 32 choices of reacting atoms it relaxed 211 poses with the bonds half made, tried to climb from 32 of them to saddles, and drove the bonds from 20 other starts, and found 47 paths, repeats included. The choices were of these sorts: at an OH bonded to one Al, with that group's own hydrogen; at an OH bonded to two Al, with that group's own hydrogen; at an OH bonded to two Al, with the proton of a neighbour, an OH bonded to one Al; at an OH bonded to two Al, with the proton of a neighbour, an OH bonded to two Al; at an OH bonded to one Al, with the proton of a neighbour, an OH bonded to two Al; at an OH bonded to two Al, with that group's own hydrogen, from a start that also touches an O atom bonded to three Al; at an OH bonded to two Al, with that group's own hydrogen, from a start that also touches an OH bonded to one Al; at an OH bonded to one Al, with that group's own hydrogen, from a start that also touches an OH bonded to two Al. A second learned potential made 192 further searches for saddles and relaxed 200 poses of the adsorbed gas. 7 of the lowest paths were then tried in DFT. The record gives one that runs downhill from the gas if there is one, and otherwise the lowest, preferring those without side reactions. Each saddle has a negative curvature in DFT, and was followed down on both sides. A lower path, or another reaction altogether, may exist. Any barrier between the gas and the path's start wasn't searched for in DFT.", "zero_point_terms": "They are harmonic, from the vibrations of 19 atoms at and around the reacting bonds, with all the others held. Each is for r²SCAN+rVV10's own states, and needn't suit a method whose value is between others.", "warnings": "The optimiser's points go through the program's interface for dynamics, which can warn of a trajectory's energy whenever the search jumps to an unrelated structure. A real change of electronic state at a given structure shows against its single point, and is then listed as a doubt."}, "known_errors": ["This sort of step missed our check against measurements. Against 4 measured apparent activation energies, of silanes with silica's OH and of water with Al–CH₃, with zero-point terms added, r²SCAN+rVV10 was off by 0.27 eV on average (31% of their mean size), and too low in 2. On the same structures the error was 0.26 eV (30%) in HSE06-D3(BJ), 0.28 eV (33%) in rev-vdW-DF2, 0.48 eV (56%) in RPBE. Of 5 differences over 0.3 eV between those cases, r²SCAN+rVV10 had the right sign in 3, and was off by 0.45 eV (55%) on average. One reference was measured in supercritical CO₂, and one is our slope through two measured rates. No barrier of a metal precursor, or on a nitride, was checked. As a rough test of energies, one molecule's ligand exchanges in r²SCAN+rVV10 released this share of a whole cycle's measured heat, which includes the film's condensation: 72% for Al₂O₃.", "In 97 random steps of this kind, searched with one potential, a second search with twice the tries found a path more than 0.1 eV lower, or one with no barrier, in 16, where barriers averaged 0.9 eV. Three slower ones hadn't ended, and neither search can find a mechanism that wasn't among its routes.", "On our structures, mostly of non-metals, VASP's single points repeated 133 of r²SCAN+rVV10's barriers to 0.008 eV on average (1% of their mean size), and 159 reaction energies to 0.012 eV (1%). A finer k-mesh moved such values by under 0.01 eV on average (under 1%), and by 0.17 eV at most.", "Energies are electronic ones, extrapolated to no smearing, with no zero-point, thermal or entropy terms and no spin–orbit coupling. They hold for this slab and coverage, and the slab's size wasn't varied for this case."], "reacting_bonds": {"site_and_mechanism": "at an OH bonded to two Al, with that group's own hydrogen, from a start that also touches an OH bonded to one Al", "bonds_to_form": ["H111–C113", "Al112–O85"], "bonds_to_break": ["O85–H111", "Al112–C113"], "pairs_that_the_search_drew_together": ["Al112–O109"]}, "outcome": "One saddle was found on the path.", "values": [{"quantity": "barrier", "definition": "The energy of the saddle less that of the path's start.", "eV": {"r²SCAN+rVV10": 0.34, "HSE06-D3(BJ)": 0.42, "rev-vdW-DF2": 0.31, "RPBE": 0.39, "ωB97M-V": 0.49}, "agreement": "The slab's 4 methods with dispersion span 0.18 eV, or 53% of r²SCAN+rVV10's value.", "zero_point_term_to_add_eV": {"r²SCAN+rVV10": -0.1}}, {"quantity": "saddle's energy from the gas", "definition": "The energy of the saddle less that of the reactants apart. It's negative where the saddle lies below the gas's level.", "eV": {"r²SCAN+rVV10": -1.53, "HSE06-D3(BJ)": -1.45, "rev-vdW-DF2": -1.31, "RPBE": -0.35, "ωB97M-V": -1.33}, "agreement": "The slab's 4 methods with dispersion agree on the sign, and span 0.22 eV, or 14% of r²SCAN+rVV10's value. RPBE, without dispersion, has the same sign as r²SCAN+rVV10.", "zero_point_term_to_add_eV": {"r²SCAN+rVV10": 0.0}}, {"quantity": "reverse barrier", "definition": "The energy of the saddle less that of the path's end.", "eV": {"r²SCAN+rVV10": 2.05, "HSE06-D3(BJ)": 2.12, "rev-vdW-DF2": 1.97, "RPBE": 1.82, "ωB97M-V": 2.24}, "agreement": "The slab's 4 methods with dispersion span 0.27 eV, or 13% of r²SCAN+rVV10's value.", "zero_point_term_to_add_eV": {"r²SCAN+rVV10": -0.11}}, {"quantity": "adsorption energy", "definition": "The energy of the path's start less that of the reactants apart. It's negative where the gas binds, before it reacts. Only places near the reacting sites were searched.", "eV": {"r²SCAN+rVV10": -1.87, "HSE06-D3(BJ)": -1.87, "rev-vdW-DF2": -1.62, "RPBE": -0.73, "ωB97M-V": -1.82}, "agreement": "The slab's 4 methods with dispersion agree on the sign, and span 0.25 eV, or 13% of r²SCAN+rVV10's value. RPBE, without dispersion, has the same sign as r²SCAN+rVV10.", "zero_point_term_to_add_eV": {"r²SCAN+rVV10": 0.09}}, {"quantity": "reaction energy", "definition": "The energy of the products apart less that of the reactants apart. It's negative where the step releases energy. The surface after was relaxed from this path's end, and may not be in its lowest form.", "eV": {"r²SCAN+rVV10": -3.37, "HSE06-D3(BJ)": -3.34, "rev-vdW-DF2": -3.1, "RPBE": -2.28, "ωB97M-V": -3.35}, "agreement": "The slab's 4 methods with dispersion agree on the sign, and span 0.27 eV, or 8% of r²SCAN+rVV10's value. RPBE, without dispersion, has the same sign as r²SCAN+rVV10.", "zero_point_term_to_add_eV": {"r²SCAN+rVV10": 0.07}}, {"quantity": "reaction energy before anything leaves", "definition": "The energy of the path's end less that of the reactants apart.", "eV": {"r²SCAN+rVV10": -3.58, "HSE06-D3(BJ)": -3.57, "rev-vdW-DF2": -3.29, "RPBE": -2.17, "ωB97M-V": -3.57}, "agreement": "The slab's 4 methods with dispersion agree on the sign, and span 0.29 eV, or 8% of r²SCAN+rVV10's value. RPBE, without dispersion, has the same sign as r²SCAN+rVV10.", "zero_point_term_to_add_eV": {"r²SCAN+rVV10": 0.11}}, {"quantity": "desorption energy of what leaves", "definition": "The energy of the products apart less that of the path's end. It includes the surface's relaxation afterwards, and no barrier to it was searched for.", "eV": {"r²SCAN+rVV10": 0.2, "HSE06-D3(BJ)": 0.23, "rev-vdW-DF2": 0.19, "RPBE": -0.11, "ωB97M-V": 0.22}, "agreement": "The slab's 4 methods with dispersion agree on the sign, and span 0.04 eV, or 20% of r²SCAN+rVV10's value. RPBE, without dispersion, has the opposite sign to r²SCAN+rVV10.", "zero_point_term_to_add_eV": {"r²SCAN+rVV10": -0.04}}], "rate_constants": {"about": "log₁₀ of rates in s⁻¹ over one saddle at one site, by harmonic transition-state theory. Each takes its method's energies, and r²SCAN+rVV10's quantum vibrations of the atoms that the zero-point terms cover, with those under 50 cm⁻¹ raised to that. The spread is that of the methods with dispersion. It isn't the whole error, since tunnelling, other paths, anharmonic motion and the other atoms' entropy are left out. None is given where a barrier is too low for the theory, or from a molecule that the method binds by under 3kT. They haven't been checked against measurements, and aren't rates of growth or etching.", "tables": [{"of": "From the path's start over the saddle. The molecule can desorb instead, so this doesn't rank gases by how readily they react.", "rates": [{"celsius": 100, "log10_per_second": {"r²SCAN+rVV10": 9.3, "HSE06-D3(BJ)": 8.2, "rev-vdW-DF2": 9.8, "RPBE": 8.7, "ωB97M-V": 7.3}, "spread_in_decades": 2.5}, {"celsius": 200, "log10_per_second": {"r²SCAN+rVV10": 10.0, "HSE06-D3(BJ)": 9.2, "rev-vdW-DF2": 10.4, "RPBE": 9.6, "ωB97M-V": 8.5}, "spread_in_decades": 1.9}, {"celsius": 300, "log10_per_second": {"r²SCAN+rVV10": 10.5, "HSE06-D3(BJ)": 9.8, "rev-vdW-DF2": 10.8, "RPBE": 10.1, "ωB97M-V": 9.2}, "spread_in_decades": 1.6}, {"celsius": 400, "log10_per_second": {"r²SCAN+rVV10": 10.8, "HSE06-D3(BJ)": 10.2, "rev-vdW-DF2": 11.1, "RPBE": 10.5, "ωB97M-V": 9.7}, "spread_in_decades": 1.4}]}, {"of": "Backwards from the path's end over the saddle. The molecule can desorb instead, so this doesn't rank gases by how readily they react.", "rates": [{"celsius": 100, "log10_per_second": {"r²SCAN+rVV10": -14.5, "HSE06-D3(BJ)": -15.5, "rev-vdW-DF2": -13.4, "RPBE": null, "ωB97M-V": -17.0}, "spread_in_decades": 3.6}, {"celsius": 200, "log10_per_second": {"r²SCAN+rVV10": -9.0, "HSE06-D3(BJ)": -9.8, "rev-vdW-DF2": -8.2, "RPBE": null, "ωB97M-V": -11.0}, "spread_in_decades": 2.8}, {"celsius": 300, "log10_per_second": {"r²SCAN+rVV10": -5.4, "HSE06-D3(BJ)": -6.1, "rev-vdW-DF2": -4.7, "RPBE": null, "ωB97M-V": -7.1}, "spread_in_decades": 2.4}, {"celsius": 400, "log10_per_second": {"r²SCAN+rVV10": null, "HSE06-D3(BJ)": -3.5, "rev-vdW-DF2": null, "RPBE": null, "ωB97M-V": -4.3}}]}]}, "notes": ["A separate search over sites and conformers found no product of this equation alone that lies more than 0.05 eV below this path's."], "states": {"about": "All of these are r²SCAN+rVV10's, unless a key names another method. An atom's number is its place in the cell, and a bonded neighbour is any atom within about 1.3 times the sum of the covalent radii, which at a saddle can be a mere contact. Energies count from the surface before the step, with any arriving gas far away. An imaginary wavenumber is from DFT's curvature along a direction that the optimiser's model gave, so its size is a lower limit. Stiff vibrations are the harmonic ones above 1300 cm⁻¹, of the atoms around the reacting bonds alone. A slab's gap and edges are those of the whole thin slab at its k-points, surface states and underside included, so they aren't the material's own. Where a molecule has no bound empty level, its LUMO is a state of its box. The dipole is the whole cell's, and is positive where its positive end is on top.", "in_order": [{"state": "the surface before the step", "is": "a minimum", "lengths_Å": {"O85–H111": 0.97}, "stiff_vibrations_per_cm": [3600, 3907], "bonded_neighbours_Å": {"O85": "H111 0.97, Al83 1.88, Al73 1.95", "O109": "H110 0.96, Al73 1.79", "H111": "O85 0.97"}, "bader_charges_e": {"O85": -1.5, "O109": -1.41, "H111": 0.62}, "gap_eV": {"r²SCAN+rVV10": 4.59, "HSE06-D3(BJ)": 5.68}, "band_edges_from_the_vacuum_eV": {"r²SCAN+rVV10": {"highest_filled": -6.72, "lowest_empty": -2.14}, "HSE06-D3(BJ)": {"highest_filled": -7.6, "lowest_empty": -1.92}}, "dipole_e_Å": -0.24}, {"state": "the arriving gas", "is": "a molecule of AlC₃H₉", "lengths_Å": {"Al112–C113": 1.95}, "bonded_neighbours_Å": {"Al112": "C113 1.95, C117 1.95, C121 1.95", "C113": "H116 1.09, H115 1.09, H114 1.10, Al112 1.95"}, "bader_charges_e": {"Al112": 2.35, "C113": -0.75}, "homo_lumo_gap_eV": {"r²SCAN+rVV10": 5.74, "HSE06-D3(BJ)": 6.39}}, {"state": "the path's start", "is": "a minimum", "energy_eV": -1.87, "lengths_Å": {"H111–C113": 2.04, "Al112–O85": 3.35, "O85–H111": 0.98, "Al112–C113": 2.01, "Al112–O109": 1.89}, "bonded_neighbours_Å": {"O85": "H111 0.98, Al73 1.91, Al83 1.93", "O109": "H110 0.96, Al73 1.86, Al112 1.89", "H111": "O85 0.98", "Al112": "O109 1.89, C121 1.97, C117 1.99, C113 2.01", "C113": "H116 1.10, H115 1.10, H114 1.10, Al112 2.01"}, "bader_charges_e": {"O85": -1.5, "O109": -1.48, "H111": 0.6, "Al112": 2.43, "C113": -0.71, "sum over the atoms from the gas": 0.06}, "gap_eV": {"r²SCAN+rVV10": 3.49, "HSE06-D3(BJ)": 4.32}, "dipole_e_Å": -0.66}, {"state": "the saddle", "is": "a saddle", "energy_eV": -1.53, "lengths_Å": {"H111–C113": 1.4, "Al112–O85": 3.13, "O85–H111": 1.27, "Al112–C113": 2.11, "Al112–O109": 1.82}, "angles_deg": {"O85–H111–C113": 161, "Al112–C113–H111": 73, "H111–O85–Al112": 33, "C113–Al112–O85": 56}, "imaginary_wavenumber_per_cm": 1046, "bonded_neighbours_Å": {"O85": "Al83 1.79, Al73 1.83", "O109": "H110 0.96, Al112 1.82, Al73 1.90", "H111": "C113 1.40", "Al112": "O109 1.82, C121 1.95, C117 1.97, C113 2.11", "C113": "H116 1.09, H114 1.09, H115 1.10, H111 1.40, Al112 2.11"}, "bader_charges_e": {"O85": -1.57, "O109": -1.48, "H111": 0.46, "Al112": 2.44, "C113": -0.64}, "gap_eV": {"r²SCAN+rVV10": 4.43, "HSE06-D3(BJ)": 5.28}, "dipole_e_Å": -0.16, "other_bonds_since_the_reactants": "O74–Al83 parted"}, {"state": "the path's end", "is": "a minimum", "energy_eV": -3.58, "lengths_Å": {"H111–C113": 1.09, "Al112–O85": 1.84, "O85–H111": 4.2, "Al112–C113": 4.34, "Al112–O109": 1.82}, "bonded_neighbours_Å": {"O85": "Al83 1.80, Al112 1.84, Al73 1.87", "O109": "H110 0.96, Al112 1.82, Al73 1.90", "H111": "C113 1.09", "Al112": "O109 1.82, O85 1.84, C121 1.96, C117 1.96", "C113": "H115 1.09, H116 1.09, H111 1.09, H114 1.09"}, "bader_charges_e": {"O85": -1.73, "O109": -1.48, "H111": 0.01, "Al112": 2.46, "C113": 0.0}, "gap_eV": {"r²SCAN+rVV10": 4.33, "HSE06-D3(BJ)": 5.17}, "dipole_e_Å": -0.14, "other_bonds_since_the_reactants": "O74–Al83 parted"}, {"state": "the surface after the step", "is": "a minimum", "lengths_Å": {"Al112–O85": 1.84, "Al112–O109": 1.81}, "bonded_neighbours_Å": {"O85": "Al83 1.80, Al112 1.84, Al73 1.87", "O109": "H110 0.96, Al112 1.81, Al73 1.90", "Al112": "O109 1.81, O85 1.84, C117 1.96, C121 1.96"}, "bader_charges_e": {"O85": -1.73, "O109": -1.48, "Al112": 2.47}, "gap_eV": {"r²SCAN+rVV10": 4.36, "HSE06-D3(BJ)": 5.19}, "band_edges_from_the_vacuum_eV": {"r²SCAN+rVV10": {"highest_filled": -6.34, "lowest_empty": -1.98}, "HSE06-D3(BJ)": {"highest_filled": -6.95, "lowest_empty": -1.76}}, "dipole_e_Å": -0.12, "other_bonds_since_the_reactants": "O74–Al83 parted"}, {"state": "the leaving gas", "is": "a molecule of CH₄", "lengths_Å": {"H111–C113": 1.09}, "bonded_neighbours_Å": {"H111": "C113 1.09", "C113": "H114 1.09, H115 1.09, H111 1.09, H116 1.09"}, "bader_charges_e": {"H111": -0.01, "C113": 0.02}, "homo_lumo_gap_eV": {"r²SCAN+rVV10": 9.74, "HSE06-D3(BJ)": 10.18}}]}, "structures": {"about": "Positions in Å of the reacting groups and the atoms that hold them, with the vacuum along +z. The slab is periodic in its plane, so two bonded atoms may be printed a cell apart. The minima and saddles are r²SCAN+rVV10's.", "the path's start": "Al73 2.87 8.33 14.91; Al83 5.25 10.93 14.04; O85 3.79 10.01 14.92; O109 3.22 8.34 16.74; H110 3.36 7.45 17.07; H111 3.80 10.31 15.85; Al112 2.97 9.57 18.14; C113 4.19 11.11 17.69; H114 5.21 10.77 17.44; H115 4.28 11.62 18.65; H116 3.90 11.89 16.98; C117 1.02 9.93 17.97; H118 0.49 8.99 18.14; H119 0.74 10.35 16.99; H120 0.64 10.65 18.70; C121 3.56 8.57 19.73; H122 3.00 7.64 19.87; H123 4.62 8.31 19.69; H124 3.42 9.15 20.65", "the saddle": "Al73 2.84 8.33 14.92; Al83 4.99 10.81 14.25; O85 3.63 9.97 15.07; O109 3.14 8.21 16.80; H110 3.32 7.31 17.09; H111 3.64 10.41 16.26; Al112 2.87 9.48 18.07; C113 3.97 11.16 17.40; H114 5.03 10.97 17.58; H115 3.54 11.51 18.35; H116 3.87 12.05 16.77; C117 0.96 9.92 18.00; H118 0.37 9.01 18.21; H119 0.64 10.33 17.03; H120 0.65 10.66 18.73; C121 3.75 8.92 19.72; H122 3.33 7.99 20.11; H123 4.82 8.76 19.59; H124 3.64 9.66 20.52", "the path's end": "Al73 2.81 8.32 14.91; Al83 5.05 10.82 14.24; O85 3.75 9.93 15.10; O109 2.99 8.43 16.80; H110 2.56 7.84 17.41; H111 4.71 13.58 16.95; Al112 3.54 10.16 16.92; C113 4.75 14.23 17.82; H114 5.78 14.32 18.18; H115 4.12 13.82 18.61; H116 4.38 15.21 17.53; C117 2.03 11.37 17.23; H118 1.79 11.47 18.29; H119 1.13 11.04 16.71; H120 2.26 12.38 16.87; C121 5.18 10.35 17.98; H122 4.99 9.92 18.97; H123 6.03 9.81 17.57; H124 5.47 11.39 18.17"}, "run_times": ["search for the step's paths with the learned potential PET-MAD and D3(BJ) (124 atoms): 6,629 s on 16 vCPUs (AMD EPYC).", "first guesses at the step's saddles with the learned potential PET-MAD and D3(BJ) (124 atoms): 590 s on 16 vCPUs (AMD EPYC).", "searches for saddles and their ends with a learned potential, and not DFT, 3 runs (124 atoms): 40 to 89 s each on one shared H100.", "turning groups about their bonds, with no energies: 3 s on 4 vCPUs (AMD EPYC).", "relaxations with a learned potential, and not DFT, 2 runs (119 to 124 atoms): 25 to 36 s each on one shared H100.", "checks of the proposed structures with the learned potential PET-MAD and D3(BJ), 2 runs (124 atoms): 71 to 314 s each on 8 vCPUs (AMD EPYC, Intel Xeon).", "r²SCAN+rVV10 relaxation in our DFT code, with the learned potential PET-MAD choosing the steps, 10 runs (111 to 124 atoms): 32 to 129 s each on 16 vCPUs (AMD EPYC, Intel Xeon).", "r²SCAN+rVV10 single point in our DFT code, with a search for lower electronic states, 13 runs (111 to 124 atoms): 46 to 248 s each on 16 vCPUs (AMD EPYC, AMD EPYC 9755, Intel Xeon, Intel Xeon 6975P-C).", "r²SCAN+rVV10 relaxation of a molecule in our DFT code, with the learned potential PET-MAD choosing the steps, 3 runs (5 to 13 atoms): 15 to 27 s each on 8 vCPUs (AMD EPYC).", "r²SCAN+rVV10 single point of a molecule in our DFT code, with a search for lower electronic states, 3 runs (5 to 13 atoms): 17 to 34 s each on 8 vCPUs (AMD EPYC, AMD EPYC 9755).", "r²SCAN+rVV10 search for saddles and their ends in our DFT code, with the learned potential PET-MAD choosing the steps (124 atoms): 1,100 s on 16 vCPUs (AMD EPYC).", "search for the lowest product with the learned potential PET-MAD and D3(BJ) (124 atoms): 762 s on 16 vCPUs (AMD EPYC).", "rev-vdW-DF2 single point of a molecule in our DFT code, with a search for lower electronic states, 2 runs (5 to 13 atoms): 18 to 20 s each on 8 vCPUs (AMD EPYC).", "RPBE single point of a molecule in our DFT code, with a search for lower electronic states, 2 runs (5 to 13 atoms): 8 to 9 s each on 8 vCPUs (AMD EPYC, AMD EPYC 9755).", "HSE06-D3(BJ) single point of a molecule in our DFT code, with a search for lower electronic states, 2 runs (5 to 13 atoms): 16 to 23 s each on 8 vCPUs (AMD EPYC).", "ωB97M-V single point of a molecule in our DFT code, with a search for lower electronic states, 2 runs (5 to 13 atoms): 43 to 65 s each on 8 vCPUs (AMD EPYC).", "rev-vdW-DF2 single point in our DFT code, with a search for lower electronic states (111 atoms): 44 s on 16 vCPUs (AMD EPYC).", "RPBE single point in our DFT code, with a search for lower electronic states (111 atoms): 27 s on 16 vCPUs (AMD EPYC).", "HSE06-D3(BJ) single point in our DFT code, with a search for lower electronic states (111 atoms): 17 s on one H200.", "ωB97M-V single point in our DFT code, with a search for lower electronic states (111 atoms): 23 s on one H200.", "rev-vdW-DF2 single points on 4 structures in our DFT code, with a search for lower electronic states (124 atoms): 724 s on 16 vCPUs (Intel Xeon).", "RPBE single points on 4 structures in our DFT code, with a search for lower electronic states (124 atoms): 97 s on 16 vCPUs (AMD EPYC).", "HSE06-D3(BJ) single points on 4 structures in our DFT code, with a search for lower electronic states (124 atoms): 63 s on one H100.", "ωB97M-V single points on 4 structures in our DFT code, with a search for lower electronic states (124 atoms): 99 s on one H100.", "r²SCAN+rVV10 force constants by finite differences in our DFT code, 5 runs (111 to 124 atoms): 460 to 1,573 s each on 16 vCPUs (AMD EPYC 9755, Intel Xeon, Intel Xeon 6975P-C).", "r²SCAN+rVV10 force constants by finite differences in our DFT code, 2 runs (5 to 13 atoms): 110 to 294 s each on 8 vCPUs (AMD EPYC, AMD EPYC 9755)."]}